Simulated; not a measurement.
{"formula": "SrNi3Ir2", "space_group": "Cmcm", "property": "plasma frequency and Fermi velocity", "method": {"name": "r²SCAN", "program": "The DFT code and BoltzTraP2 26.3.1", "known_error": "In our tests on 28 metals, its plasma frequencies missed the measured ones by 13% in the median and were mostly too high, most of all in the magnets Fe and FeSn, at 1.7 and 2.6 times the measured."}, "notes": ["BoltzTraP2 interpolated the bands from 1215 irreducible k-points. The sums over the Fermi surface are at 300 K, without spin–orbit coupling. The plasma frequency is Drude's, unscreened. All electrons are taken to have one mean free path λ, which isn't calculated. Correlations that make electrons heavier are left out.", "These are the figures of the magnetic order that is given, and can change much with that order.", "The remaining notes are on the crystal's structure and ground state.", "r²SCAN can give a metal moments that are too large, or that the real one lacks, and can choose the wrong order."], "structure": {"cell": {"a": 9.818, "b": 8.073, "c": 5.1}, "sites": [["Sr", "4c", 0, 0.1811, 0.25], ["Ni", "4c", 0, 0.5765, 0.25], ["Ni", "8g", 0.1993, 0.7677, 0.25], ["Ir", "8e", 0.2927, 0, 0]], "relaxed_in": "r²SCAN", "starting_structure": "a calculated one from the Alexandria database"}, "values": {"plasma_frequency_eV": 3.73, "rms_fermi_velocity_1e5_m_per_s": 3.13, "resistivity_times_mean_free_path_1e-16_ohm_m2": 13.2, "lowest_plasma_frequency_eV": 1.72, "highest_plasma_frequency_eV": 5.46, "resistivity_times_mean_free_path_along_best_axis_1e-16_ohm_m2": 7.2, "resistivity_times_mean_free_path_along_worst_axis_1e-16_ohm_m2": 34.5, "spin_polarisation_of_current_percent": 32}, "ground_state": {"method": "r²SCAN", "program": "dft", "energy_above_hull_meV_per_atom": 86, "magnetic_order": "ferromagnetic"}, "notes_on_the_results": {"notes": ["The plasma frequency is 5.46 eV along c, 2.97 along b and 1.72 along a, with a root mean square of 3.73.", "The resistivity times λ is 7.20 × 10⁻¹⁶ Ω m² along c, 16.9 along b and 34.5 along a, with a harmonic mean of 13.2.", "The mean plasma frequency is 3.02 eV for the majority spin and 2.18 eV for the minority spin, which add in squares. In these sums the two spins have 0.30 and 0.61 states per eV and atom, with root-mean-square velocities of 4.40 and 2.24 × 10⁵ m/s. With one relaxation time, the current's spin polarisation is 32%, in favour of the majority spin."]}, "run_times": {"this_property": ["r²SCAN single point with band energies, 11 runs (12 atoms, 448 k-points, spin-polarised): from 22 s (bands at 304 k-points) to 53 s (bands at 185 k-points) on 16 vCPUs, summing to 6.7 min.", "BoltzTraP2, band interpolation and Boltzmann transport, 4 runs (12 atoms, 24 bands): from 6 s (75 irreducible k-points) to 15 s (1,215 irreducible k-points) on 4 vCPUs (Intel Xeon), summing to 34 s.", "Together these used 1.8 vCPU-hours."]}}